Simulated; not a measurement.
{"formula": "K3PaNp2O9", "space_group": "C2", "property": "Mössbauer parameters", "of": {"nucleus": "237Np"}, "method": {"name": "r²SCAN", "program": "dft", "known_error": "In our tests its isomer shifts missed 6 measured ones by 6 mm/s on average, of a range of 92."}, "notes": ["The parameters are for atoms at rest. They are calculated with harder PAW data than usual. Velocities are for the γ ray of 59.54 keV. They are calculated without the U, on the structure and in the magnetic order that r²SCAN+U gave. The coupling is eQVzz, for the ground level's tabulated quadrupole moment Q of +3886 mb (Stone, IAEA, INDC(NDS)-0833, 2021).", "The isomer shift is against NpAl₂, from the density at the nucleus by a straight line that is fitted to the measured shifts of 6 sites. So few sites, of which only one is in a metal, make the known error itself unsure. The one of Np(VI) was missed by 16 mm/s when it was left out of the fit. We haven't compared this nucleus's calculated couplings with measured ones.", "Spin–orbit coupling is left out, which can move the gradients at and beside Pa and Np. In our tests it moved some heavy elements' by next to nothing, and Bi's in Bi₂Se₃ by over half.", "The gradients are those of the magnetic state, whose order, uneven filling of the orbitals or slight distortion can give a site a gradient or an asymmetry that the structure's symmetry forbids.", "The remaining notes are on the crystal's structure and ground state.", "Few compounds of Pa have been made, so a missing competing phase is likelier than usual.", "The ground state's moments on neptunium are the spins alone, without the orbital moments that spin–orbit coupling brings. The real moments on neptunium, and their order, may be quite different, or they may vanish.", "With spin–orbit coupling a gap in r²SCAN+U is usually too narrow, so it needn't be nearer the real one than the gap without.", "r²SCAN+U can choose the wrong magnetic order, or give one to a crystal that really has none."], "caution": "The crystal's structure or ground state is in some doubt; see the notes after the results.", "structure": {"cell": {"a": 10.59, "b": 6.119, "c": 7.45, "beta": 90.1}, "sites": [["K", "2a", 0, 0, 0], ["K", "4c", 0.1663, 0.4967, 0.6683], ["Pa", "2b", 0, 0.9955, 0.5], ["Np", "4c", 0.1664, 0.4984, 0.1652], ["O", "2a", 0, 0.5126, 0], ["O", "4c", 0.0837, 0.2343, 0.331], ["O", "4c", 0.0873, 0.7293, 0.3326], ["O", "4c", 0.1644, 0.9877, 0.6709], ["O", "4c", 0.2455, 0.2763, 0.9985]], "relaxed_in": "r²SCAN+U (U = 1 eV on Np)", "starting_structure": "a calculated one from the Alexandria database"}, "values": {"sites": {"Np": {"isomer_shift_mm_per_s": -36, "quadrupole_coupling_mm_per_s": null}}}, "ground_state": {"method": "r²SCAN+U", "program": "dft", "energy_above_hull_meV_per_atom": 24, "magnetic_order": "antiferromagnetic"}, "notes_on_the_results": {"notes": ["At Np the calculation gives a quadrupole coupling eQVzz of −18.35 mm/s, from Vzz = −9.38 at 70° to its shortest bond (to O) and η = 0.35, with Vzz in 10²¹ V/m².", "No quadrupole coupling is given as a value, since the f shell may be partly filled, and this calculation can't be relied on for which of its orbitals are filled.", "No hyperfine field is given, since at Np it usually comes mostly from the 5f electrons' orbital moment, which needs spin–orbit coupling.", "The remaining notes are on the crystal's structure and ground state.", "The crystal's relaxation began in space group P-3m1 with 15 atoms in the primitive cell, and didn't keep that symmetry.", "The electrons with a U may settle in several states, and this is the lowest that a search found in this cell. An order of f orbitals can distort a crystal far more here than it really does."]}, "run_times": {"this_property": ["r²SCAN single point, 2 runs (30 atoms, spin-polarised): 80 s (18 k-points) and 2.2 min (72 k-points) on 16 vCPUs (Intel Xeon).", "r²SCAN single point with electric field gradients (30 atoms, 72 k-points, spin-polarised, 800 eV cutoff): 11 min on 16 vCPUs (Intel Xeon).", "Together these used 3.8 vCPU-hours."]}}